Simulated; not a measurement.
{"formula": "Cs3Nd2HoTe6", "space_group": "C2/m", "property": "Bader charges", "method": {"name": "r²SCAN+rVV10, with Bader's analysis of the density", "program": "our DFT code", "known_error": "In our tests on ten compounds of lanthanides with 4f in the core, our DFT code's charge on the lanthanide was 0.03 to 0.08 e higher than VASP's, and no other element's differed by more."}, "notes": ["A Bader charge is not an oxidation state: in a salt it's usually smaller, and in an alloy it also counts how the atoms share the space.", "Our own script averages the atoms' charges, and gives any maximum of the density on a bond between two like atoms of a non-metal or metalloid to those atoms.", "The values leave out spin–orbit coupling.", "The remaining notes are on the crystal's structure and ground state.", "Nd and Ho are calculated as trivalent, with their 4f electrons held in the core, so those moments and levels are left out. Their PAW files are pslibrary's, regenerated with an added f projector that was set by agreement with VASP.", "The gap in r²SCAN+rVV10 is typically 20 to 30% too narrow, by our tests.", "With spin–orbit coupling a gap in r²SCAN+rVV10 is usually too narrow, so it needn't be nearer the real one than the gap without.", "The ground state's values with spin–orbit coupling are our DFT code's without it, plus the changes that VASP finds in r²SCAN, since our DFT code can't add it with our PAW files that hold 4f electrons in the core."], "caution": "The crystal's structure or ground state is in some doubt; see the notes after the results.", "structure": {"cell": {"a": 7.923, "b": 13.723, "c": 9.256, "beta": 106.59}, "sites": [["Cs", "2a", 0, 0, 0], ["Cs", "4g", 0, 0.33, 0], ["Nd", "4h", 0, 0.1663, 0.5], ["Ho", "2d", 0, 0.5, 0.5], ["Te", "4i", 0.2409, 0, 0.6959], ["Te", "8j", 0.227, 0.3377, 0.6943]], "relaxed_in": "r²SCAN+rVV10", "starting_structure": "a calculated one from the Alexandria database"}, "values": {"mean_charges_e": {"Cs": 0.76, "Nd": 1.79, "Ho": 1.81, "Te": -1.28}, "mean_basin_volumes_Å3": {"Cs": 40.2, "Nd": 21.7, "Ho": 17.8, "Te": 50.0}}, "ground_state": {"method": "r²SCAN+rVV10", "program": "our DFT code", "energy_above_hull_meV_per_atom": 3, "magnetic_order_without_4f_moments": "none"}, "notes_on_the_results": {"notes": ["The remaining notes are on the crystal's structure and ground state.", "The ground state's band edges weren't searched for again with spin–orbit coupling, so its gap with that may be too wide."]}, "run_times": {"this_property": ["Our DFT code, r²SCAN+rVV10 single point with Bader charges (12 atoms, 100 k-points): 27 s on 16 vCPUs (Intel Xeon)."]}}